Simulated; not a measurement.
{"formula": "CuSnSbSe3", "space_group": "P2_1/m", "property": "Seebeck coefficient against doping and temperature", "of": {"carriers": "holes"}, "method": {"name": "Boltzmann equation at a constant relaxation time, on r²SCAN's bands with spin–orbit coupling and without rVV10", "program": "The DFT code and BoltzTraP2 26.3.1", "known_error": "In our tests on 18 doped crystals with gaps under 1 eV in r²SCAN, it missed 76 measured coefficients by 24 μV/K in the median, and nine in ten by under 100. Our checks add no k-points between the lines that a note describes, so a value can occasionally be off by several times what they show, above all where many bands cross near an edge, as in a supercell."}, "notes": ["Each mass is that of one parabolic band with as many holes and the same conductivity or Seebeck coefficient. Those are of the holes alone, and count the undoped crystal's own among them.", "The values without an axis are for grains of all orientations side by side. In so low a symmetry the axes are the conductivity's principal ones, which are found anew at each doping and temperature.", "While one sign of carrier conducts, the coefficient depends on how the relaxation time changes with energy, and not on its length. The second set of values has scattering in proportion to the density of states, which in doped crystals missed measurements by more, nearly always falling short, and sometimes had the wrong sign.", "The highest power factor is sought among the dopings of 10¹⁷ to 10²¹ per cm³ that give the coefficient the carriers' own sign, and leave the Fermi level within 0.5 eV of the gap.", "Doping only moves the Fermi level in the static crystal's bands, which is crude at 10²¹ per cm³. Phonon drag and polarons are left out, and whether the crystal can be so doped or so heated isn't calculated.", "The remaining notes are on the crystal's structure and ground state.", "r²SCAN+rVV10 puts Cu's and Ag's filled d levels too high, so such a compound's gap is typically 0.6 to 1.1 eV too narrow, and can close."], "caution": "Some of these results are doubtful; see the notes after them.", "structure": {"cell": {"a": 8.389, "b": 4.002, "c": 8.897, "beta": 100.42}, "sites": [["Cu", "2e", 0.0664, 0.25, 0.0781], ["Sn", "2e", 0.1856, 0.25, 0.7679], ["Sb", "2e", 0.6731, 0.25, 0.6396], ["Se", "2e", 0.0996, 0.25, 0.362], ["Se", "2e", 0.5833, 0.25, 0.3305], ["Se", "2e", 0.7689, 0.25, 0.986]], "relaxed_in": "r²SCAN+rVV10", "starting_structure": "a calculated one from the Alexandria database"}, "values": {"net_doping_per_cm3": [1e+18, 1e+19, 1e+20, 1e+21], "seebeck_coefficient_microvolt_per_K": {"300 K": [511, 315, 133, 38], "600 K": [114, 361, 205, 67], "900 K": [-14, 86, 237, 95]}, "seebeck_coefficient_with_scattering_by_density_of_states_microvolt_per_K": {"300 K": [458, 265, 100, -4], "600 K": [188, 325, 159, 10], "900 K": [69, 138, 188, 33]}, "seebeck_coefficient_by_axis_microvolt_per_K": {"best conducting": {"300 K": [512, 316, 133, 28], "600 K": [293, 376, 200, 54], "900 K": [122, 197, 236, 82]}, "second": {"300 K": [508, 312, 133, 49], "600 K": [-159, 322, 209, 85], "900 K": [-201, -102, 229, 115]}, "third": {"300 K": [505, 310, 134, 71], "600 K": [12, 335, 234, 101], "900 K": [-31, 57, 260, 124]}}, "conductivity_over_relaxation_time_1e18_per_ohm_m_s": {"300 K": [0.089, 0.88, 8.1, 48], "600 K": [0.28, 0.77, 6.9, 45], "900 K": [1.8, 1.9, 6.0, 41]}, "conductivity_over_relaxation_time_by_axis_1e18_per_ohm_m_s": {"best conducting": {"300 K": [0.19, 1.9, 17, 94], "600 K": [0.47, 1.6, 15, 86], "900 K": [2.8, 3.2, 12, 77]}, "second": {"300 K": [0.058, 0.57, 5.2, 34], "600 K": [0.28, 0.52, 4.5, 33], "900 K": [2.0, 1.8, 4.1, 31]}, "third": {"300 K": [0.019, 0.18, 1.6, 17], "600 K": [0.083, 0.18, 1.5, 16], "900 K": [0.6, 0.61, 1.6, 15]}}, "undoped_seebeck_coefficient_microvolt_per_K": {"300 K": -2, "600 K": -9, "900 K": -26}, "undoped_seebeck_coefficient_with_scattering_by_density_of_states_microvolt_per_K": {"300 K": 66, "600 K": 92, "900 K": 60}, "undoped_seebeck_coefficient_by_axis_microvolt_per_K": {"best conducting": {"300 K": 418, "600 K": 206, "900 K": 112}, "second": {"300 K": -470, "600 K": -274, "900 K": -211}, "third": {"300 K": -191, "600 K": -90, "900 K": -41}}, "undoped_conductivity_over_relaxation_time_1e18_per_ohm_m_s": {"300 K": 0.0015, "600 K": 0.27, "900 K": 1.8}, "undoped_conductivity_over_relaxation_time_by_axis_1e18_per_ohm_m_s": {"best conducting": {"300 K": 0.0023, "600 K": 0.41, "900 K": 2.8}, "second": {"300 K": 0.0018, "600 K": 0.3, "900 K": 2.0}, "third": {"300 K": 0.0005, "600 K": 0.084, "900 K": 0.61}}, "undoped_carriers_of_each_sign_per_cm3": {"300 K": 8700000000000000.0, "600 K": 1.9e+18, "900 K": 1.5e+19}, "fermi_level_below_the_valence_band_top_eV": {"300 K": [-0.09, -0.03, 0.05, 0.26], "600 K": [-0.19, -0.12, 0.02, 0.24], "900 K": [-0.2, -0.17, -0.04, 0.22]}, "conductivity_mass_in_electron_masses": {"300 K": [0.32, 0.32, 0.35, 0.58], "600 K": [0.39, 0.39, 0.41, 0.62], "900 K": [0.47, 0.47, 0.49, 0.69]}, "seebeck_mass_in_electron_masses": {"300 K": [1.1, 1.1, 1.1, 1.3], "600 K": [1.1, 1.1, 1.1, 1.1], "900 K": [1.1, 1.1, 1.1, 1.1]}, "highest_power_factor_over_relaxation_time_1e10_W_per_m_K2_s": {"300 K": 15, "600 K": 30, "900 K": 46}, "doping_at_that_power_factor_per_cm3": {"300 K": 7e+19, "600 K": 2e+20, "900 K": 4e+20}, "seebeck_coefficient_at_that_power_factor_microvolt_per_K": {"300 K": 158, "600 K": 164, "900 K": 158}, "gap_of_these_bands_eV": 0.43}, "ground_state": {"method": "r²SCAN+rVV10", "program": "dft", "energy_above_hull_meV_per_atom": 76, "magnetic_order": "none"}, "notes_on_the_results": {"notes": ["The undoped crystal's own electrons and holes change the coefficient by 10 μV/K or more up to 10¹⁹ per cm³ at 600 K and up to 10²⁰ at 900 K, and the second set's often at heavier doping and lower temperature too. Those values, of which some even have their sign reversed, hang on the gap, and on giving electrons and holes the same relaxation time. r²SCAN usually makes a gap too narrow. HSE06 gives these bands a gap of 0.66 eV.", "The bands have a gap of 0.43 eV, against a gap of 0.45 eV without spin–orbit coupling.", "Within 0.3 eV of their top, the valence bands have maxima at a point near k = (0.08, 0.05, −0.23) (4 valleys) and at a point near k = (0, 0.31, 0.5) (2 valleys, 0.19 eV lower). Here k is in the reciprocal axes of the conventional cell. Valleys with a barrier of under 15 meV between them count as one. Where two bands cross, the interpolation can make the crossing look like a valley.", "The sums count the calculated bands' states within 1.2 eV of the band edges, with BoltzTraP2's limit on the Fermi function's argument (fd._FD_XMAX) set to 60. For the second set, our script finds the mean squared velocity at each energy in bins of 0.005 meV, on up to eight randomly shifted k-meshes.", "BoltzTraP2 interpolated the bands from 2,999 k-points that symmetry leaves distinct, and misses further points near the edges by about 2 meV. The crystal's lattice planes lie up to 8.7 Å apart, so each k-point near a band edge was put on a line of 12 across the zone, at right angles to those planes. As a check, the sums were repeated with lines of half as many, and with a Fourier series that is smoother from one line to the next, each time with other random shifts. That changes the given tables of Seebeck coefficients and conductivities by 4% or less, with a coefficient's size taken as at least 86 μV/K and at most 500.", "The undoped values hang on the gap, and the coefficient above all on the assumption that electrons and holes have the same relaxation time. At 300, 600 and 900 K the two sets disagree even in its sign, so the bands alone don't settle it. At 300 K they hold only for a perfect crystal, since a real one's defects can outnumber so few carriers."]}, "run_times": {"this_property": ["r²SCAN single point, 2 runs (12 atoms): 11 s (36 k-points) and 25 s (150 k-points) on 4 vCPUs (AMD EPYC).", "r²SCAN single point with band energies, 3 runs (12 atoms, 80 k-points): from 11 s (bands at 60 k-points) to 20 s (bands at 148 k-points) on 16 vCPUs (AMD EPYC), summing to 43 s.", "r²SCAN single point with band energies, 2 runs (12 atoms, 80 k-points): 11 s (bands at 15 k-points) and 25 s (bands at 30 k-points) on 4 vCPUs (AMD EPYC).", "r²SCAN+SOC single point with band energies, 7 runs (12 atoms, 72 k-points): from 45 s (bands at 137 k-points) to 1.7 min (bands at 125 k-points) on 16 vCPUs, summing to 8.1 min.", "r²SCAN+SOC single point with band energies, 11 runs (12 atoms, 72 k-points): from 90 s to 9.8 min (both of those: bands at 201 k-points) on 16 vCPUs (Intel Xeon), summing to 37 min.", "BoltzTraP2, band interpolation and Boltzmann transport, 2 runs (12 atoms, 11 bands): 1.8 min (2,344 irreducible k-points) and 2.2 min (2,999 irreducible k-points) on 16 vCPUs.", "BoltzTraP2, band interpolation and Boltzmann transport (12 atoms, 11 bands, 2,999 irreducible k-points): 1.8 min on 4 vCPUs (Intel Xeon).", "BoltzTraP2, band interpolation and search for valleys (12 atoms, 11 bands, 796 irreducible k-points): 20 s on 4 vCPUs (AMD EPYC).", "Together these used 14 vCPU-hours."]}}